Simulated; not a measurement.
{"formula": "Sr2Ag4Zn3Ga", "space_group": "P-4m2", "property": "relaxed structure and formation energy", "method": {"name": "r²SCAN", "program": "dft", "known_error": "On alloys and other crystals with few anions or none in our tests, it missed measured formation enthalpies by 0.05 eV per atom and volumes by 1.5% on average. Its competing phases and elements may have used any of our builds. Put on one zero, their energies agreed within 0.13 meV per atom in nine of ten, but about one magnetic run in fifty ended in another state."}, "notes": ["A learned potential took the relaxation's first steps, and DFT finished it. No distortion of lower symmetry was looked for, except any that an order of spins or orbitals brings, so the crystal may be unstable against one.", "The hull is built from a list of measured and predicted phases of these elements, in the same method. Most of those were relaxed by a learned potential and then loosely by DFT, which in a few left the potential's cell as it was.", "In our tests the cohesive energies of 22 transition metals missed by 0.4 eV per atom on average, and a compound carries its elements' errors in proportion.", "The states at the Fermi level are averaged over about 0.1 eV.", "A label such as Ag1 counts that element's sites, in the structure's order.", "The formation energy is relative to fcc Sr (ferromagnetic in r²SCAN, unlike the real metal; the moments lower that metal by about 8 meV per Sr atom), fcc Ag, hcp Zn and α-Ga.", "Our list of phases has no other structure of this formula, so none was compared."], "values": {"formation_energy_eV_per_atom": -0.226, "energy_above_hull_meV_per_atom": 59, "cohesive_energy_eV_per_atom": 2.46, "band_gap_eV": 0.0, "states_at_fermi_level_per_eV_per_atom": 0.41, "unenhanced_sommerfeld_coefficient_mJ_per_K2_per_mol_of_atoms": 0.97, "density_g_per_cm3": 6.66, "volume_Å3_per_atom": 21.76, "magnetic_order": "none", "dimensions_of_bonding": 3, "is_polar": false, "nearest_neighbours_Å": {"Ag–Zn": 2.58, "Ag–Ga": 2.64, "Sr–Zn": 3.45}, "neighbours": {"Sr": "6 Zn (2 at 3.45 and 4 at 3.50 Å), 2 Ga at 3.45 Å and 8 Ag (4 at 3.46 and 4 at 3.49 Å)", "Ag1 and Ag2": "4 Zn at 2.62 Å, 4 Ag at 3.25 Å and 4 Sr at 3.46 Å [distorted cuboctahedron]", "Ag3": "3 Zn (1 at 2.58 and 2 at 2.64 Å), 2 Ga at 2.64 Å and 4 Sr at 3.49 Å", "Zn1": "4 Ag at 2.64 Å, 4 Ga at 3.25 Å and 4 Sr at 3.45 Å", "Zn2": "5 Ag (1 at 2.58 and 4 at 2.62 Å) and 4 Sr at 3.50 Å", "Ga": "4 Ag at 2.64 Å, 4 Zn at 3.25 Å and 4 Sr at 3.45 Å"}, "lowest_mixture_of_other_formulas": [{"formula": "Sr2Ag6Zn3", "space_group": "R-3c", "share_of_atoms": 0.655, "formation_energy_eV_per_atom": -0.226, "structure_is_by_analogy": true}, {"formula": "SrGa2", "space_group": "P6/mmm", "share_of_atoms": 0.15, "formation_energy_eV_per_atom": -0.602, "structure_is_from": "the Materials Project"}, {"formula": "Sr4Zn51", "space_group": "R-3", "share_of_atoms": 0.131, "formation_energy_eV_per_atom": -0.219, "structure_is_from": "the Materials Project"}, {"formula": "SrAg2", "space_group": "Imma", "share_of_atoms": 0.064, "formation_energy_eV_per_atom": -0.287, "structure_is_from": "the Materials Project"}], "energy_above_that_mixture_meV_per_atom": 59}, "structure": {"cell": {"a": 4.594, "c": 10.309}, "sites": [["Sr", "2g", 0, 0.5, 0.2505], ["Ag", "1a", 0, 0, 0], ["Ag", "1b", 0.5, 0.5, 0], ["Ag", "2g", 0, 0.5, 0.6263], ["Zn", "1c", 0.5, 0.5, 0.5], ["Zn", "2g", 0, 0.5, 0.8768], ["Ga", "1d", 0, 0, 0.5]], "relaxed_in": "r²SCAN", "before_relaxation": {"source": "a calculated one from the Alexandria database", "space_group": "P-4m2", "cell": {"a": 4.642, "c": 10.473}, "sites": [["Sr", "2g", 0, 0.5, 0.2508], ["Ag", "1a", 0, 0, 0], ["Ag", "1b", 0.5, 0.5, 0], ["Ag", "2g", 0, 0.5, 0.6265], ["Zn", "1c", 0.5, 0.5, 0.5], ["Zn", "2g", 0, 0.5, 0.8747], ["Ga", "1d", 0, 0, 0.5]]}}, "notes_on_the_results": {"notes": ["No lower state came from starting with parallel spins."]}, "run_times": {"relaxation_and_ground_state": ["The learned potential PET-MAD, first guess at the structure, which DFT may not use (10 atoms): 9 s on 4 vCPUs (AMD EPYC).", "r²SCAN single point, 5 runs (10 atoms): from 12 s (144 k-points, light settings) to 25 s (384 k-points) on 4 vCPUs (AMD EPYC), summing to 89 s.", "r²SCAN relaxation, 2 runs (10 atoms): 10 s (192 k-points, 4 steps) and 26 s (384 k-points, 7 steps) on 16 vCPUs (AMD EPYC).", "r²SCAN single point with band energies (10 atoms, 196 k-points, bands at 121 k-points): 16 s on 16 vCPUs (AMD EPYC).", "Together these used 20 vCPU-minutes."]}}